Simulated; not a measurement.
{"formula": "SrCaMn(PO4)2", "space_group": "P-1", "property": "electronic permittivity and Born charges", "method": {"name": "HSE06 perturbation theory, with the ions held, on the structure from r²SCAN+U (U = 1.7 eV on Mn), in its magnetic order", "program": "dft", "known_error": "In our tests of HSE06 on 15 magnetic insulators, beside four in which it gave no value or didn't finish, the electronic permittivity was typically 6% from the measured one, and no crystal's mean error was much over 10%, except in two compounds of Eu, whose values were 20 and 51% too high."}, "notes": ["The indices and the reflectance, at normal incidence, hold well below the gap and above the vibrations, and the polarisability is by Clausius and Mossotti's relation. A single permittivity is a mean over directions, and the single index and the reflectance follow from the mean electronic permittivity. The principal indices are listed lowest first, and the birefringence is their spread.", "Tensors have x along a and y in the plane of a and b, and a Born tensor is that of the atom at its site's listed position, with a row for each direction of the field. An element's sites are numbered in the structure's order.", "The structure's stability wasn't tested in HSE06.", "The remaining notes are on the crystal's structure and ground state.", "In our tests on oxides of divalent Mn or Ni, the gap in r²SCAN with a U was mostly too narrow, by up to 1.8 eV.", "r²SCAN+U can choose the wrong magnetic order, or give one to a crystal that really has none."], "structure": {"cell": {"a": 5.67, "b": 6.88, "c": 9.527, "alpha": 108.96, "beta": 101.29, "gamma": 98.74}, "sites": [["Sr", "2i", 0.2342, 0.1936, 0.4392], ["Ca", "2i", 0.4863, 0.5765, 0.8349], ["Mn", "2i", 0.1326, 0.8369, 0.0598], ["P", "2i", 0.1192, 0.5881, 0.2851], ["P", "2i", 0.3356, 0.0344, 0.7984], ["O", "2i", 0.0838, 0.427, 0.1194], ["O", "2i", 0.1096, 0.4545, 0.6574], ["O", "2i", 0.1222, 0.9639, 0.8654], ["O", "2i", 0.1682, 0.8094, 0.2779], ["O", "2i", 0.2358, 0.0049, 0.6312], ["O", "2i", 0.3517, 0.5542, 0.3815], ["O", "2i", 0.4653, 0.096, 0.1857], ["O", "2i", 0.4694, 0.2679, 0.9025]], "relaxed_in": "r²SCAN+U (U = 1.7 eV on Mn)", "starting_structure": "a calculated one from the Materials Project"}, "values": {"electronic_permittivity": 2.76, "refractive_index": 1.66, "principal_refractive_indices": [1.652, 1.659, 1.676], "birefringence": 0.024, "reflectance_below_the_gap": 0.062, "electronic_polarisability_Å3_per_formula_unit": 14.8, "electronic_permittivity_tensor": [[2.8, 0.01, 0.02], [0.01, 2.73, 0], [0.02, 0, 2.76]], "born_charges_e": [{"site": "Sr", "mean": 2.62, "tensor": [[2.42, 0.07, -0.02], [0.07, 2.58, 0.18], [0.04, 0.13, 2.85]]}, {"site": "Ca", "mean": 2.38, "tensor": [[2.5, -0.13, 0.04], [-0.06, 2.49, 0.13], [-0.03, 0.06, 2.16]]}, {"site": "Mn", "mean": 2.35, "tensor": [[2.36, 0.05, 0.1], [0.09, 2.27, -0.25], [0.17, -0.01, 2.42]]}, {"site": "P1", "mean": 3.37, "tensor": [[3.46, -0.02, -0.06], [-0.17, 3.48, 0.16], [-0.13, -0.15, 3.17]]}, {"site": "P2", "mean": 3.4, "tensor": [[3.74, 0.17, 0.17], [0.1, 3.1, -0.06], [0.05, -0.11, 3.38]]}, {"site": "O1", "mean": -1.79, "tensor": [[-1.51, -0.03, -0.03], [0.01, -1.54, -0.67], [0.02, -0.54, -2.31]]}, {"site": "O2", "mean": -1.72, "tensor": [[-2.35, -0.23, 0.25], [-0.2, -1.3, -0.07], [0.32, 0.01, -1.51]]}, {"site": "O3", "mean": -1.82, "tensor": [[-2.29, -0.29, 0.45], [-0.26, -1.6, 0.4], [0.4, 0.32, -1.58]]}, {"site": "O4", "mean": -1.75, "tensor": [[-1.21, -0.02, 0.1], [0, -2.56, 0.15], [0.07, 0.12, -1.48]]}, {"site": "O5", "mean": -1.68, "tensor": [[-1.39, -0.06, -0.24], [-0.06, -1.32, 0.36], [-0.21, 0.38, -2.33]]}, {"site": "O6", "mean": -1.77, "tensor": [[-2.03, 0.2, -0.42], [0.23, -1.53, 0.11], [-0.46, 0.22, -1.75]]}, {"site": "O7", "mean": -1.8, "tensor": [[-2.13, 0.4, -0.15], [0.37, -1.99, 0.02], [-0.13, 0.01, -1.28]]}, {"site": "O8", "mean": -1.8, "tensor": [[-1.56, -0.12, -0.2], [-0.11, -2.09, -0.45], [-0.11, -0.42, -1.75]]}]}, "ground_state": {"method": "r²SCAN+U", "program": "dft", "energy_above_hull_meV_per_atom": 16, "magnetic_order": "antiferromagnetic"}, "run_times": {"this_property": ["HSE06 single point (52 atoms, 6 k-points, spin-polarised): 69 s on 16 vCPUs (AMD EPYC).", "HSE06 DFPT permittivity and Born charges with their ground state (52 atoms, 6 k-points, further k-points of its own for the field's response, spin-polarised): 10 min on 32 vCPUs (AMD EPYC).", "Together these used 5.9 vCPU-hours."]}}